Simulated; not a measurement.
{"formula": "Cs2BaV3F12", "space_group": "C2/m", "property": "magnetic ground state among collinear orders", "method": {"name": "r²SCAN+U (U = 1 eV on V)", "program": "dft", "known_error": "On oxides and halides with a U in our tests, it told rightly whether a magnet has a net moment or is an antiferromagnet in 158 of 184, missed measured ordered moments by 0.3 μB on average, and gave an order to 10 of 11 that really have none. Its competing phases and elements may have used any of our builds. Put on one zero, their energies agreed within 0.13 meV per atom in nine of ten, but about one magnetic run in fifty ended in another state."}, "notes": ["The moments are spins alone, and a site's is that within a sphere whose radius is about 0.4 of its atom's shortest bond.", "A label such as V2 counts that element's sites, in the structure's order.", "The polarisation is averaged over about 0.1 eV.", "With a U, an order of the d orbitals can distort a crystal far more than it really does."], "caution": "Some of these results are doubtful; see the notes after them.", "structure": {"cell": {"a": 13.165, "b": 7.563, "c": 7.318, "beta": 123.15}, "sites": [["Cs", "4i", 0.3734, 0, 0.1637], ["Ba", "2a", 0, 0, 0], ["V", "2c", 0, 0, 0.5], ["V", "4f", 0.25, 0.25, 0.5], ["F", "4i", 0.1233, 0, 0.7996], ["F", "4i", 0.3031, 0, 0.5311], ["F", "8j", 0.0807, 0.1817, 0.4289], ["F", "8j", 0.1768, 0.231, 0.1824]], "relaxed_in": "r²SCAN+U (U = 1 eV on V)", "starting_structure": "a calculated one from the Alexandria database"}, "values": {"magnetic_order": "ferromagnetic", "kind_of_order_is_decided_in_this_method": false, "net_moment_μB_per_formula_unit": 7.0, "magnetisation_T": 0.27, "site_moments_μB": {"V2": 1.9, "V1": 1.52}, "spin_polarisation_at_fermi_level_percent": 100, "whole_band_gap_of_the_insulating_spin_eV": 6.3, "list_of_orders_from_another_structure_or_filling": [{"order": "parallel spins", "energy_meV_per_magnetic_atom": 0}, {"order": "spins opposed in none of the V–V pairs at 3.81 Å and all at 6.48 Å", "energy_meV_per_magnetic_atom": 0.1}, {"order": "spins opposed in 1/3 of the V–V pairs at 3.81 Å and 1/3 at 6.48 Å", "energy_meV_per_magnetic_atom": 9.8}, {"order": "spins opposed in 1/3 of the V–V pairs at 3.81 Å and 1/6 at 6.48 Å", "energy_meV_per_magnetic_atom": 9.9}]}, "ground_state": {"method": "r²SCAN+U", "program": "dft", "energy_above_hull_meV_per_atom": 12}, "notes_on_the_results": {"notes": ["By their coarse meshes of k-points, the list's energies can be several meV off.", "The runs in the list of orders had another structure, spin state or filling of the orbitals than the ground state, so their energies don't measure the coupling of its spins.", "The crystal's relaxation moved far from the starting structure.", "The crystal's relaxation began in space group R-3m with 18 atoms in the primitive cell, and didn't keep that symmetry.", "The magnetic order is undecided, since the lowest states are too close to rank with confidence. One of them has opposed spins and no net moment, and the values are for another. The pairs that F bridges at over 140° are V–F–V at 3.79 Å (141 to 145°).", "This is the lowest state found from nine collinear starts. The list's distances and energies, per V, are from rougher runs with fewer k-points, on the structure to which parallel spins first relaxed. With the two compared states relaxed and with the full k-points, the best other state (spins opposed in 2/3 of the pairs at 3.81 Å and 1/3 at 6.48 Å) lies 0.8 meV per V higher. The list leaves out further states, from +20 up.", "Parallel spins gain 33 meV per V by a distortion that changes the crystal's symmetry, to which an opposed order led, and the comparison allows for that.", "The electrons with a U may settle in several states, and this is the lowest that a search found in this cell. The orbitals with a U have less symmetry than the starting structure, and the atoms were free to follow.", "The ground state's Fermi level lies about 0.3 eV above a gap of about 0.5 eV, with 1 electron between them for every 18 atoms, and about 0.3 eV below a gap of about 1.2 eV, with 2 holes between them for every 18 atoms. It is a half-metal, with its gap in the minority spin.", "The crystal comes out as a metal with its U, which suits insulators: a U favours moments, and an order of charges or orbitals that would open a gap can be missed."]}}